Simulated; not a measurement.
{"formula": "Na2BaPbBr6", "space_group": "R3", "property": "electric field gradients and quadrupole couplings", "method": {"name": "r²SCAN+rVV10", "program": "dft", "known_error": "In our tests on 74 crystals, 83 quadrupole couplings of various elements lay typically 10% from the measured ones, and within 25% four times in five, though small ones can be far off."}, "notes": ["The gradients are for atoms at rest. Vzz is the tensor's principal value of largest size. A coupling is the size of eQVzz/h, for the isotope's tabulated quadrupole moment Q (Stone, IAEA, INDC(NDS)-0833, 2021). A site's number counts its element's sites in the structure's order.", "Spin–orbit coupling is left out, which can move the gradients at and beside Pb. In our tests it moved some heavy elements' by next to nothing, and Bi's in Bi₂Se₃ by over half.", "We haven't compared a gradient at Pb with measurement, so the known error doesn't cover it.", "The remaining notes are on the crystal's structure and ground state.", "Without spin–orbit coupling, the gap in r²SCAN+rVV10 of a halide of Tl or Pb is typically about 10% too narrow.", "With spin–orbit coupling a gap in r²SCAN+rVV10 is usually too narrow, so it needn't be nearer the real one than the gap without."], "structure": {"cell": {"a": 7.643, "c": 19.877}, "sites": [["Na", "3a", 0, 0, 0], ["Na", "3a", 0, 0, 0.493], ["Ba", "3a", 0, 0, 0.2055], ["Pb", "3a", 0, 0, 0.6949], ["Br", "9b", 0.024, 0.3178, 0.0905], ["Br", "9b", 0.0182, 0.6167, 0.2588]], "relaxed_in": "r²SCAN+rVV10", "starting_structure": "a calculated one from the Alexandria database"}, "values": {"sites": {"Na1": {"Vzz_1e21_V_per_m2": 0.13, "asymmetry": 0.0, "isotope": "23Na", "quadrupole_coupling_size_MHz": 0.326, "highest_NQR_line_MHz": 0.163}, "Na2": {"Vzz_1e21_V_per_m2": 0.117, "asymmetry": 0.0, "isotope": "23Na", "quadrupole_coupling_size_MHz": 0.293, "highest_NQR_line_MHz": 0.147}, "Ba": {"Vzz_1e21_V_per_m2": 4.55, "asymmetry": 0.0, "isotope": "137Ba", "quadrupole_coupling_size_MHz": 25.9, "highest_NQR_line_MHz": 13.0}, "Pb": {"Vzz_1e21_V_per_m2": 1.74, "asymmetry": 0.0}, "Br1": {"Vzz_1e21_V_per_m2": 9.62, "asymmetry": 0.42, "Vzz_axis": "towards a neighbouring Pb", "isotope": "79Br", "quadrupole_coupling_size_MHz": 71.8, "highest_NQR_line_MHz": 37.0}, "Br2": {"Vzz_1e21_V_per_m2": 9.27, "asymmetry": 0.31, "Vzz_axis": "towards a neighbouring Pb", "isotope": "79Br", "quadrupole_coupling_size_MHz": 69.2, "highest_NQR_line_MHz": 35.2}}}, "ground_state": {"method": "r²SCAN+rVV10", "program": "dft", "energy_above_hull_meV_per_atom": 57, "magnetic_order": "none"}, "notes_on_the_results": {"notes": ["By Löwdin's projections, Br1's p orbital along the axis of Vzz holds 1.77 electrons, and the two across it 1.90 each on average; Br2's p orbital along the axis of Vzz holds 1.76 electrons, and the two across it 1.89 each on average. These counts move charge from anions to cations, so they compare only between sites with like neighbours, and to about 0.03 electron. In our tests an imbalance of under 0.2 electron followed the gradient poorly."]}, "run_times": {"this_property": ["r²SCAN+rVV10 single point with electric field gradients (10 atoms, 5×5×5 k-mesh): 71 s on 4 vCPUs (Intel Xeon).", "r²SCAN+rVV10 single point (10 atoms, 5×5×5 k-mesh): 54 s on 4 vCPUs (Intel Xeon).", "Together these used 8.3 vCPU-minutes."]}}